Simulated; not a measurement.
{"formula": "Sc4ZrZn", "space_group": "P4/mmm", "property": "relaxed structure and formation energy", "method": {"name": "r²SCAN", "program": "dft", "known_error": "On alloys and other crystals with few anions or none in our tests, it missed measured formation enthalpies by 0.05 eV per atom and volumes by 1.5% on average. Its competing phases and elements may have used any of our builds. Put on one zero, their energies agreed within 0.13 meV per atom in nine of ten, but about one magnetic run in fifty ended in another state."}, "notes": ["A learned potential took the relaxation's first steps, and DFT finished it. No distortion of lower symmetry was looked for, except any that an order of spins or orbitals brings, so the crystal may be unstable against one.", "The hull is built from a list of measured and predicted phases of these elements, in the same method. Most of those were relaxed by a learned potential and then loosely by DFT, which in a few left the potential's cell as it was.", "In our tests the cohesive energies of 22 transition metals missed by 0.4 eV per atom on average, and a compound carries its elements' errors in proportion.", "The states at the Fermi level are averaged over about 0.1 eV.", "A label such as Sc1 counts that element's sites, in the structure's order.", "The formation energy is relative to hcp Sc (ferromagnetic in r²SCAN, unlike the real metal; the moments lower that metal by about 40 meV per Sc atom), ω-Zr (lower in r²SCAN than its usual form) and hcp Zn.", "Our list of phases has no other structure of this formula, so none was compared."], "structure": {"cell": {"a": 3.267, "c": 12.737}, "sites": [["Sc", "2g", 0, 0, 0.3675], ["Sc", "2h", 0.5, 0.5, 0.1727], ["Zr", "1a", 0, 0, 0], ["Zn", "1d", 0.5, 0.5, 0.5]], "relaxed_in": "r²SCAN", "before_relaxation": {"source": "a calculated one from the Alexandria database", "space_group": "P4/mmm", "cell": {"a": 3.248, "c": 12.773}, "sites": [["Sc", "2g", 0, 0, 0.3631], ["Sc", "2h", 0.5, 0.5, 0.1722], ["Zr", "1a", 0, 0, 0], ["Zn", "1d", 0.5, 0.5, 0.5]]}}, "values": {"formation_energy_eV_per_atom": -0.092, "energy_above_hull_meV_per_atom": 59, "cohesive_energy_eV_per_atom": 3.97, "band_gap_eV": 0.0, "states_at_fermi_level_per_eV_per_atom": 1.07, "unenhanced_sommerfeld_coefficient_mJ_per_K2_per_mol_of_atoms": 2.53, "density_g_per_cm3": 4.11, "volume_Å3_per_atom": 22.65, "magnetic_order": "none", "dimensions_of_bonding": 3, "is_polar": false, "nearest_neighbours_Å": {"Sc–Zn": 2.86, "Sc–Zr": 3.19}, "neighbours": {"Sc1": "4 Zn at 2.86 Å and 9 Sc (4 at 3.27, 1 at 3.38 and 4 at 3.39 Å)", "Sc2": "4 Zr at 3.19 Å and 8 Sc (4 at 3.27 and 4 at 3.39 Å) [cuboctahedron]", "Zr": "8 Sc at 3.19 Å and 4 Zr at 3.27 Å [cuboctahedron]", "Zn": "8 Sc at 2.86 Å and 4 Zn at 3.27 Å"}, "lowest_mixture_of_other_formulas": [{"formula": "Sc2Zn", "space_group": "Pnma", "share_of_atoms": 0.5, "formation_energy_eV_per_atom": -0.295, "structure_is_from": "OQMD"}, {"formula": "Sc", "share_of_atoms": 0.312}, {"formula": "ScZr8", "space_group": "P6/mmm", "share_of_atoms": 0.188, "formation_energy_eV_per_atom": -0.02, "structure_is_by_analogy": true}], "energy_above_that_mixture_meV_per_atom": 59}, "notes_on_the_results": {"notes": ["No lower state came from starting with parallel or opposed spins. The first, coarse run had moments, which died in the relaxation."]}, "run_times": {"relaxation_and_ground_state": ["The learned potential PET-MAD, first guess at the structure, which DFT may not use (6 atoms): 14 s on 4 vCPUs (AMD EPYC).", "r²SCAN single point, 17 runs: from 6 s (6 atoms, 256 k-points, light settings) to 35 s (12 atoms, 128 k-points, spin-polarised, light settings) on 4 vCPUs (AMD EPYC), summing to 4.8 min.", "r²SCAN relaxation, 2 runs (6 atoms, 256 k-points, spin-polarised, 6 steps): 18 to 20 s each on 16 vCPUs (AMD EPYC).", "r²SCAN single point with band energies (6 atoms, 324 k-points, bands at 175 k-points): 14 s on 4 vCPUs (AMD EPYC).", "Together these used 31 vCPU-minutes."]}}